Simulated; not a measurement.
{"formula": "SrCuTeF", "space_group": "P4/nmm", "property": "point defect", "of": {"defect": "Te vacancy"}, "method": {"name": "HSE06 supercell at one k-point, with the atoms held where r²SCAN left them after a search in PBEsol, and corrected for its size", "program": "VASP 6.6.1, with our DFT code for the band gap and the permittivities, and pydefect 0.10.1 for the correction", "known_error": "Seven anion vacancies' levels were 0.5 eV from measured ones on average."}, "notes": ["Charges from +2 to −4 were calculated, in a supercell of 48 atoms whose images lie 9.5 Å apart. There, at one mean-value k-point, away from Γ, VASP relaxed 18 defect structures with PBEsol, and then, with r²SCAN, the best at each charge that the defect held. A relaxation stops, often at its first step in the second functional, once it is predicted to gain under 4 meV more in the first or 8 meV in the second, and that gain is counted. One that runs out of steps may have up to 50 meV left. The size correction (after Kumagai and Oba) uses a static permittivity of 12.1 to 13.1 by axis.", "The remaining notes are on the crystal's structure and ground state.", "r²SCAN puts Cu's and Ag's filled d levels too high, so such a compound's gap is typically 0.6 to 1.1 eV too narrow, and can close.", "With spin–orbit coupling a gap in r²SCAN is usually too narrow, so it needn't be nearer the real one than the gap without."], "caution": "Some of these results are doubtful; see the notes after them.", "structure": {"origin_choice": 2, "cell": {"a": 4.24, "c": 9.206}, "sites": [["Sr", "2c", 0.25, 0.25, 0.3542], ["Cu", "2a", 0.75, 0.25, 0], ["Te", "2c", 0.25, 0.25, 0.8262], ["F", "2b", 0.75, 0.25, 0.5]], "relaxed_in": "r²SCAN", "starting_structure": "a calculated one from the Materials Project"}, "values": {"host_band_gap_eV": 2.54, "stable_charges": [2, 0, -1, -2], "further_charges_may_be_stable": true, "transition_levels": [{"charges": "+2/0", "above_valence_band_eV": 0.4, "below_conduction_band_eV": 2.14}, {"charges": "0/-1", "above_valence_band_eV": 1.86, "below_conduction_band_eV": 0.68}, {"charges": "-1/-2", "above_valence_band_eV": 2.05, "below_conduction_band_eV": 0.5}]}, "ground_state": {"method": "r²SCAN", "program": "our DFT code", "energy_above_hull_meV_per_atom": 11, "magnetic_order": "none"}, "notes_on_the_results": {"notes": ["VASP then ran HSE06 on seven of the defect's structures and on the perfect cell, with the atoms held. Those are the states that were stable in r²SCAN or might become so, and the hybrid hasn't tested any other charge. The valence-band top is the perfect cell's highest level, moved by r²SCAN's step from its k-point to the true top, and the gap of 2.5 eV is HSE06's by our DFT code. These values leave out spin–orbit coupling, which narrows the ground state's gap by 0.15 eV.", "The study in r²SCAN has these doubts. A charge more negative than −2 would be unusual for this defect, and isn't counted. Whether a charge more negative than −2 is stable isn't known, since that turns on an energy that this method can't give. The hybrid ran only on its structures, so a level beside a charge of −3 isn't settled here either.", "As the Fermi level rises through the gap, the defect's charge seems to go from +2 to 0, then −1, then −2, then −3. (+2/0) lies 0.40 eV above the valence-band top and 2.14 eV below the conduction-band bottom. It takes more than one electron at once (negative U), and there the charge +1 lies 0.57 eV higher. (0/−1) lies 1.86 eV above the valence-band top and 0.68 eV below the conduction-band bottom. (−1/−2) lies 2.05 eV above the valence-band top and 0.50 eV below the conduction-band bottom. (−2/−3) isn't settled, and came out 2.46 eV above the valence-band top and 0.09 eV below the conduction-band bottom.", "Counting from the valence-band top, the study from r²SCAN's energies, in the same gap, has (+2/0) at 0.34 eV; (0/−1) at 1.82 eV; (−1/−2) at 1.97 eV; (−2/−3) at 2.39 eV. Not all of that study's levels are settled.", "At a charge of +2, its 4 nearest Cu (at first 2.66 Å away) move about 0.7 Å outwards. At a charge of 0, its 4 nearest Cu (at first 2.66 Å away) move by 0.2 to 0.7 Å inwards. At a charge of −1, with one unpaired electron and 56% of the atoms' spin on four Cu, one Cu atom nearby moves 1.2 Å towards the site, and then has 3 Cu at 2.43 Å, 1 Te at 2.82 Å and 2 Sr at 3.32 Å, while one other Cu atom moves 1.1 Å towards the site. At a charge of −2, one Cu atom nearby moves 1.4 Å towards the site, and then has 3 Cu at 2.34 to 2.42 Å and 2 Sr at 3.20 Å, while one other Cu atom moves 1.4 Å towards the site. At a charge of −3, with one unpaired electron and 61% of the atoms' spin on four Cu and one Sr, one Cu atom nearby moves 2.7 Å, into the empty site, and then has 3 Cu at 2.34 to 2.38 Å and 4 Sr at 3.13 to 3.27 Å.", "That near the conduction-band bottom, and at so high a charge, (−2/−3) may not lie in the gap at all, given the error of the correction for the cell's size. At a charge of −3 the defect has more electrons than its kind usually holds. The extra electrons may be trapped on the host's atoms beside it, and no run shows whether they would be lower if trapped far away.", "At a charge of −3 it has in effect become Cu on Te's site beside a vacancy of Cu. No barrier to that change was calculated, so a plain vacancy may persist, with other levels. Only the nearest neighbours are listed, so longer bonds may be left out.", "The charge −1 is stable by only 0.09 eV, which is within this method's error, so it may not be stable at all. HSE06 often makes so wide a gap too narrow, by a few tenths of an eV or, in the widest, by over 2 eV, so levels may lie further from one edge or both than is given, and one just inside the true gap may be missed."]}, "run_times": {"this_property": ["Our DFT code, r²SCAN single point (8 atoms, 64 k-points): 6 s on 4 vCPUs (AMD EPYC).", "Our DFT code, HSE06 single point (8 atoms, 64 k-points): 17 s on 16 vCPUs (AMD EPYC).", "Our DFT code, r²SCAN single point with band energies (8 atoms, 128 k-points, bands at 4 k-points): 9 s on 4 vCPUs (AMD EPYC).", "Our DFT code, r²SCAN DFPT Γ-point phonons, permittivity and Born charges with their ground state (8 atoms, 100 k-points, further k-points of its own for the field's response): 28 s on 16 vCPUs (AMD EPYC).", "pydefect, finite-size charge corrections, 27 runs: 2 to 4 s each on 4 vCPUs, summing to 65 s.", "Its runs, timed or not, include those on the perfect crystal, and the semilocal search for the defect's structures."]}}